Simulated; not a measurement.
{"formula": "CsGdHgSe3", "space_group": "Cmcm", "property": "the band gap in LAK, TASK, mTASK or HLE17, semilocal stand-ins for a hybrid", "method": {"name": "a meta-GGA made for gaps, starting from the crystal as relaxed in r²SCAN+rVV10", "program": "VASP 6.6.1", "settings": {"functional": "LAK"}, "run_in": "LAK", "in_general": "Each meta-GGA is self-consistent on the ground state's structure and magnetic order, without spin–orbit coupling. Against measured gaps, our mean signed errors for s–p semiconductors and for insulators over 4.5 eV were: TASK +0.1 and −0.5 eV, mTASK +0.4 and +0.5, LAK −0.2 and −2.4, HLE17 −0.3 and −1.7, and r²SCAN −0.6 and −2.5. All were low for oxides with empty d shells, and TASK averaged −0.7 in oxides and fluorides. VASP gives the levels, and our own scripts find the band edges. Any check in GPAW calls Libxc through a wrapper of our own for LAK and HLE17, and makes some of its PAW files afresh.", "caveats": ["In an insulator, potentials of this kind put the f levels of Gd too near the Fermi level. So a real gap that involves them usually comes out too small, and is often missing where the shell holds electrons."]}, "notes": ["In an insulator, potentials of this kind put the f levels of Gd too near the Fermi level. So a real gap that involves them usually comes out too small, and is often missing where the shell holds electrons."], "values": {"band_gap_in_LAK_in_eV": 2.1, "excess_of_the_least_direct_gap_over_the_band_gap_in_LAK_in_eV": 0}, "structure": {"cell": {"a": 4.27, "b": 15.812, "c": 11.096}, "sites": [["Cs", "4c", 0, 0.2564, 0.25], ["Gd", "4a", 0, 0, 0], ["Hg", "4c", 0, 0.5479, 0.25], ["Se", "4c", 0, 0.9395, 0.25], ["Se", "8f", 0, 0.3768, 0.5421]], "relaxed_in": "r²SCAN+rVV10", "starting_structure": "a measured one from the Crystallography Open Database"}, "notes_on_the_results": {"notes": ["Band gap in LAK, by VASP, on the structure and in the magnetic order that r²SCAN+rVV10 gave: 2.10 eV, direct. That is in the zone of the magnetic cell, which is twice as large as the crystal's primitive cell and folds its bands.", "Band gap in r²SCAN+rVV10 itself, by our DFT code in the ground state: 1.85 eV, direct.", "Moments within atomic spheres in LAK: Gd 7.00 μB (r²SCAN+rVV10 has 6.99)."]}, "run_times": {"this_calculation": ["VASP, LAK ground state and band-edge search, including its r²SCAN start (24 atoms, 12 k-points, spin-polarised): 79 min on 16 vCPUs (AMD EPYC)."]}}